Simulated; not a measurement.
{"formula": "Ni2HfGa", "space_group": "Fm-3m", "property": "relaxed structure and ground state", "method": {"name": "B3LYP", "program": "dft", "in_general": "The crystal is relaxed with density functional theory in a plane-wave PAW code, using B3LYP, a hybrid functional that was fitted to molecules, with a fifth of exact exchange, with spin. DFT starts from a learned potential's guess (PET-MAD or PET-OMat) where that lies near the starting structure, and from the starting structure too where the guess goes far. A few collinear magnetic orders are tried wherever a moment survives, and the relaxation keeps the starting symmetry unless such an order lowers it. All this is at 0 K, for perfectly ordered crystals, without zero-point energy, spin–orbit coupling, a Hubbard U or long-range dispersion forces. Here r²SCAN relaxes each crystal first and searches its magnetic orders. B3LYP then relaxes it again on a coarser k-mesh, and its energy is corrected to the usual mesh by the change that r²SCAN shows between the two. In HSE06, where we tested it, that leaves an error of about 2 meV per atom in an insulator, and up to 20 in a metal. Where both functionals give a crystal no moments and a gap of over 0.15 eV, and r²SCAN shows that the coarser mesh displaces its structure, that is corrected in the same way.", "caveats": ["Elemental Ni's magnetic order and energy are in doubt, since its d orbitals have several states. In our tests in HSE06, a ferromagnet of lower symmetry lay 0.05 eV per atom below the cubic one that was compared."]}, "notes": ["B3LYP began from r²SCAN's result, and ran on a coarser k-mesh. Its energy is corrected to the usual mesh by the change that r²SCAN shows between the two, which in a metal leaves it uncertain by 5 to 20 meV per atom.", "Elemental Ni's magnetic order and energy are in doubt, since its d orbitals have several states. In our tests in HSE06, a ferromagnet of lower symmetry lay 0.05 eV per atom below the cubic one that was compared."], "structure": {"cell": {"a": 6.113}, "sites": [["Ni", "8c", 0.25, 0.25, 0.25], ["Hf", "4a", 0, 0, 0], ["Ga", "4b", 0.5, 0.5, 0.5]], "relaxed_in": "B3LYP", "starting_structure": "a measured one from the Crystallography Open Database", "before_relaxation": {"space_group": "Fm-3m", "cell": {"a": 6.045}, "sites": [["Ni", "8c", 0.25, 0.25, 0.25], ["Hf", "4a", 0, 0, 0], ["Ga", "4b", 0.5, 0.5, 0.5]]}}, "values": {"volume_Å3_per_atom": 14.28, "density_g_per_cm3": 10.63, "formation_energy_eV_per_atom": -0.548, "band_gap_eV": 0.0, "magnetic_order": "ferromagnetic", "net_spin_moment_μB_per_formula_unit": 0.24, "largest_atomic_spin_moment_μB": 0.1}, "measured": ["Measured at an unlisted temperature: a = 6.045 Å (Materials Letters 1, 90, 1983; COD 1523077). The relaxed volume is 3.4% larger."], "notes_on_the_results": {"notes": ["Relaxed Ni₂HfGa: space group Fm-3m, 4 atoms in the primitive cell, 14.28 Å³ per atom, 10.63 g/cm³", "Neighbours: Ni has 4 Hf at 2.65 Å, 4 Ga at 2.65 Å and 6 Ni at 3.06 Å. Hf has 8 Ni at 2.65 Å and 6 Ga at 3.06 Å. Ga has 8 Ni at 2.65 Å and 6 Hf at 3.06 Å.", "Formation energy: −0.548 eV per atom, from ferromagnetic fcc Ni (space group Fm-3m), hcp Hf (space group P6_3/mmc) and α-Ga (space group Cmce).", "Magnetism: ferromagnetic, with a net moment of 0.24 μB per formula unit (μ₀M = 0.050 T). The moments within atomic spheres, whose radii are about 0.4 of each atom's shortest bond and so grow with it, are Ni 0.10 μB. r²SCAN gives smaller moments or none. These came from a start with parallel high spins in B3LYP, which ended 3 meV per atom below its run from r²SCAN's state, before any atom moved. Opposed spins of that size weren't tried, so they may lie lower.", "r²SCAN had relaxed the crystal to 13.66 Å³ per atom.", "Band gap (B3LYP): none, so it is a metal."]}, "run_times": {"this_calculation": ["r²SCAN single point, 21 runs: from 4 s (4 atoms, 8×8×8 k-mesh, light settings) to 27 s (8 atoms, 256 k-points, spin-polarised, light settings) on 4 vCPUs, summing to 3.9 min.", "r²SCAN relaxation, 2 runs (4 atoms, 4 steps): 7 s (9×9×9 k-mesh) and 13 s (16×16×16 k-mesh) on 4 vCPUs (AMD EPYC).", "B3LYP single point, 3 runs (4 atoms, 432 k-points): from 39 s to 2.0 min (spin-polarised) on 16 vCPUs, summing to 3.9 min.", "B3LYP relaxation, 2 runs (4 atoms, 432 k-points, 4 steps): 96 s and 5.0 min (spin-polarised) on 16 vCPUs (Intel Xeon).", "Together these used 3.1 vCPU-hours."]}}